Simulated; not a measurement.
{"formula": "C16H14Cu2I2N4S2", "space_group": "P2_1/c", "property": "spin–orbit splittings at the band edges", "method": {"name": "r²SCAN with spin–orbit coupling", "program": "dft", "known_error": "In our tests on 11 semiconductors with no atom heavier than tellurium, r²SCAN's split-off energies were typically 5% under the measured ones (in Carrier and Wei, arXiv:cond-mat/0403409), while its gaps are usually too narrow, and its spin splittings have had only one test against measurement (Sakano et al., arXiv:1205.3005)."}, "notes": ["The bands, and so the gap, were made self-consistent with spin–orbit coupling, with no atom moved.", "The crystal has an inversion, which with time reversal keeps every level twofold, so no band's spins are split.", "Coordinates of k are in the reciprocal axes of the conventional cell.", "The remaining notes are on the crystal's structure and ground state.", "r²SCAN binds monovalent Cu in halides too weakly against divalent Cu and the metal, by 0.3 to 0.5 eV for each Cu atom in our tests against measurement. So it makes the real CuCl, CuBr and CuI unstable, and halides with less Cu too stable.", "r²SCAN+rVV10 puts Cu's and Ag's filled d levels too high, so such a compound's gap is typically 0.6 to 1.1 eV too narrow, and can close."], "structure": {"cell": {"a": 4.3, "b": 16.997, "c": 12.667, "beta": 93.12}, "sites": [["Cu", "4e", 0.2017, 0.0974, 0.4629], ["C", "4e", 0.089, 0.0221, 0.1027], ["C", "4e", 0.1124, 0.7487, 0.2578], ["C", "4e", 0.1209, 0.6312, 0.8515], ["C", "4e", 0.1231, 0.0387, 0.9157], ["C", "4e", 0.1413, 0.239, 0.5909], ["C", "4e", 0.2189, 0.6744, 0.7672], ["C", "4e", 0.2146, 0.0617, 0.0184], ["C", "4e", 0.4553, 0.1243, 0.0389], ["N", "4e", 0.0665, 0.1621, 0.578], ["N", "4e", 0.0639, 0.2159, 0.1706], ["H", "4e", 0.1717, 0.7115, 0.1922], ["H", "4e", 0.1549, 0.0402, 0.1829], ["H", "4e", 0.1889, 0.5704, 0.8641], ["H", "4e", 0.2213, 0.0677, 0.8489], ["H", "4e", 0.3681, 0.6486, 0.7105], ["H", "4e", 0.3359, 0.6108, 0.5029], ["H", "4e", 0.5222, 0.1293, 0.1228], ["S", "4e", 0.3595, 0.223, 0.9903], ["I", "4e", 0.335, 0.5538, 0.1326]], "relaxed_in": "r²SCAN+rVV10", "starting_structure": "a measured one from the Crystallography Open Database"}, "values": {"r²SCAN_gap_without_the_coupling_eV": 1.5, "r²SCAN_gap_with_the_coupling_eV": 1.47, "valence_top_at": "zone-boundary point k = (0, 0.5, 0.5)", "conduction_bottom_at": "Γ", "valence_spin_splitting_meV": 0, "valence_spin_splitting_coefficient_α_eV_Å": 0, "conduction_spin_splitting_meV": 0, "conduction_spin_splitting_coefficient_α_eV_Å": 0}, "ground_state": {"method": "r²SCAN+rVV10", "program": "dft", "energy_above_hull_meV_per_atom": 251, "magnetic_order": "none"}, "notes_on_the_results": {"notes": ["Without the coupling, neither edge is a threefold level that lies clear of the other bands, so no split-off energy is given."]}, "run_times": {"this_property": ["r²SCAN single point, 2 runs (80 atoms): 14 s (12 k-points) and 34 s (56 k-points) on 16 vCPUs (AMD EPYC).", "r²SCAN single point with band energies, 2 runs (80 atoms, 12 k-points): 14 s (bands at 5 k-points) and 22 s (bands at 42 k-points) on 16 vCPUs (AMD EPYC).", "r²SCAN+SOC single point with band energies (80 atoms, 12 k-points, with a search for the band edges over many further k-points): 49 s on 16 vCPUs (AMD EPYC).", "Together these used 35 vCPU-minutes."]}}